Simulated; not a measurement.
{"formula": "NdMoO4Cl", "space_group": "Pbam", "property": "band gap", "method": {"name": "HSE06, without phonons or spin–orbit coupling", "program": "our DFT code", "known_error": "In our tests on 25 oxides of early transition metals to which it gave 2 to 4 eV, HSE06 missed the measured gap, mostly an edge of absorption, by 0.4 eV on average, and was usually too wide."}, "notes": ["HSE06's band edges were sought on its k-mesh, at points where the ground state's bands lie at or near their edges, and where its own levels pointed to a narrower gap. So a place that symmetry doesn't fix is usually taken from those bands, and is only rough.", "Real 4f levels can lie within the gap, and absorb light below it.", "Coordinates of k are in the reciprocal axes of the conventional cell.", "The remaining notes are on the crystal's structure and ground state.", "Nd is calculated as trivalent, with its 4f electrons held in the core, so their moment and levels are left out. Its PAW file is pslibrary's, regenerated with an added f projector that was set by agreement with VASP."], "structure": {"cell": {"a": 6.964, "b": 20.019, "c": 7.475}, "sites": [["Nd", "4g", 0.0257, 0.1116, 0], ["Nd", "4h", 0.2294, 0.8604, 0.5], ["Mo", "4g", 0.0821, 0.318, 0], ["Mo", "4h", 0.2114, 0.0681, 0.5], ["O", "4g", 0.0413, 0.2319, 0], ["O", "4g", 0.1394, 0.6418, 0], ["O", "4h", 0.0587, 0.6026, 0.5], ["O", "4h", 0.2261, 0.9809, 0.5], ["O", "8i", 0.0693, 0.0965, 0.316], ["O", "8i", 0.2292, 0.3436, 0.1838], ["Cl", "4g", 0.244, 0.9917, 0], ["Cl", "4h", 0.045, 0.2425, 0.5]], "relaxed_in": "r²SCAN", "starting_structure": "a calculated one from the Materials Project"}, "values": {"band_gap_eV": 3.8, "gap_type": "indirect", "valence_top_at": "zone-boundary point k = (0, 0, 0.5)", "conduction_bottom_at": "zone-boundary point k = (0.5, 0, 0)", "least_direct_gap_eV": 4.1, "least_direct_gap_at": "near k = (0.09, 0, 0)"}, "ground_state": {"method": "r²SCAN", "program": "our DFT code", "energy_above_hull_meV_per_atom": 0, "band_gap_eV": 2.93, "magnetic_order_without_4f_moments": "none"}, "run_times": {"this_property": ["Our DFT code, HSE06 single point with band energies (56 atoms, 9 k-points, bands at 8 k-points): 12 min on 32 vCPUs (AMD EPYC)."]}}